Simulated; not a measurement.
{"formula": "Y5BiP4", "space_group": "R-3m", "property": "plasma frequency and Fermi velocity", "method": {"name": "r²SCAN", "program": "The DFT code and BoltzTraP2 26.3.1", "known_error": "In our tests on 28 metals, its plasma frequencies missed the measured ones by 13% in the median and were mostly too high, most of all in the magnets Fe and FeSn, at 1.7 and 2.6 times the measured."}, "notes": ["BoltzTraP2 interpolated the bands from 266 irreducible k-points. The sums over the Fermi surface are at 300 K, without spin–orbit coupling. The plasma frequency is Drude's, unscreened. All electrons are taken to have one mean free path λ, which isn't calculated. Correlations that make electrons heavier are left out."], "values": {"plasma_frequency_eV": 2.49, "rms_fermi_velocity_1e5_m_per_s": 5.86, "resistivity_times_mean_free_path_1e-16_ohm_m2": 47.7, "lowest_plasma_frequency_eV": 0.66, "highest_plasma_frequency_eV": 3.02, "resistivity_times_mean_free_path_along_best_axis_1e-16_ohm_m2": 32.7, "resistivity_times_mean_free_path_along_worst_axis_1e-16_ohm_m2": 607}, "structure": {"cell": {"a": 4.063, "c": 51.217}, "sites": [["Y", "3a", 0, 0, 0], ["Y", "6c", 0, 0, 0.2078], ["Y", "6c", 0, 0, 0.3962], ["Bi", "3b", 0, 0, 0.5], ["P", "6c", 0, 0, 0.0957], ["P", "6c", 0, 0, 0.3015]], "relaxed_in": "r²SCAN", "starting_structure": "a calculated one, made by putting other elements into a structure from the Materials Project or the Crystallography Open Database and relaxing it with the learned potential PET-OMat"}, "ground_state": {"method": "r²SCAN", "program": "dft", "energy_above_hull_meV_per_atom": 20, "magnetic_order": "none"}, "notes_on_the_results": {"notes": ["The plasma frequency is 3.02 eV in the ab plane and 0.66 along c, with a root mean square of 2.49. On their own k-mesh, these sums have 0.17 states per eV and atom at the Fermi level.", "The resistivity times λ is 32.7 × 10⁻¹⁶ Ω m² in the ab plane and 607 along c, with a harmonic mean of 47.7."]}, "run_times": {"this_property": ["r²SCAN single point with band energies (10 atoms, 200 k-points, bands at 40 k-points): 17 s on 4 vCPUs (AMD EPYC).", "r²SCAN single point with band energies, 4 runs (10 atoms, 200 k-points): from 11 s (bands at 111 k-points) to 18 s (bands at 320 k-points) on 16 vCPUs (AMD EPYC), summing to 60 s.", "BoltzTraP2, band interpolation and Boltzmann transport, 3 runs (10 atoms, 5 bands): from 3 s (40 irreducible k-points) to 4 s (266 irreducible k-points) on 4 vCPUs (AMD EPYC), summing to 10 s.", "Together these used 18 vCPU-minutes."]}}